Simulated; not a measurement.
{"formula": "LiTlPuCl5", "space_group": "C2/c", "property": "magnetic ground state among collinear orders", "method": {"name": "r²SCAN+rVV10", "program": "dft", "known_error": "On compounds of Ce, Yb and the actinides in our tests, it told rightly whether a magnet has a net moment or is an antiferromagnet in 29 of 41, and gave moments to 30 of 43 that have no magnetic order."}, "notes": ["The moments are spins alone, and a site's is that within a sphere whose radius is about 0.4 of its atom's shortest bond.", "The values with spin–orbit coupling rest on a further run, with no atom moved and the spins started along c. All the others leave it out. A small change in an actinide's spin doesn't show that the coupling matters little.", "A partly filled 5f shell has several states in r²SCAN, and a calculation can end in one that is up to 0.1 eV per atom above the lowest, with another gap and another ranking of the magnetic orders.", "The moments on plutonium are the spins alone, without the orbital moment, which opposes the spin and is usually as large or larger. The real moments on plutonium, and their order, may be quite different, or they may vanish. With five 5f electrons plutonium's real moment is about 1 μB at most, and with six it is zero, so a larger spin here doesn't mean a larger real moment.", "r²SCAN puts the filled 5f levels of plutonium too high and the empty ones too low, so the real gap may be much wider than r²SCAN's, as it was by 1.5 to 2 eV in our tests of three dioxides.", "With spin–orbit coupling a gap in r²SCAN+rVV10 is usually too narrow, so it needn't be nearer the real one than the gap without."], "caution": "Some of these results are doubtful; see the notes after them.", "values": {"magnetic_order": "ferromagnetic", "kind_of_order_is_decided_in_this_method": false, "net_moment_μB_per_formula_unit": 5.0, "magnetisation_T": 0.25, "site_moments_μB": {"Pu": 4.7}, "with_spin_orbit": {"sizes_of_spin_moments_μB": {"Pu": 4.55}, "net_spin_moment_μB_per_formula_unit": 4.86}, "without_it_on_the_same_k_points": {"sizes_of_spin_moments_μB": {"Pu": 4.7}, "net_spin_moment_μB_per_formula_unit": 5.0}, "list_of_orders": [{"order": "parallel spins", "energy_meV_per_magnetic_atom": 0}, {"order": "spins opposed in none of the Pu–Pu pairs at 4.87 Å and half at 7.37 Å", "energy_meV_per_magnetic_atom": 0.1}, {"order": "spins opposed in none of the Pu–Pu pairs at 4.87 Å and all at 7.37 Å", "energy_meV_per_magnetic_atom": 0.1}, {"order": "spins opposed in half of the Pu–Pu pairs at 4.87 Å and none at 7.37 Å", "energy_meV_per_magnetic_atom": 1.9}, {"order": "spins opposed in all of the Pu–Pu pairs at 4.87 Å and all at 7.37 Å", "energy_meV_per_magnetic_atom": 3.7}]}, "structure": {"cell": {"a": 8.543, "b": 12.005, "c": 9.749, "beta": 110.43}, "sites": [["Li", "4e", 0, 0.3134, 0.25], ["Tl", "4e", 0, 0.6355, 0.25], ["Pu", "4a", 0, 0, 0], ["Cl", "4e", 0, 0.8989, 0.25], ["Cl", "8f", 0.1212, 0.1996, 0.1193], ["Cl", "8f", 0.1824, 0.4272, 0.444]], "relaxed_in": "r²SCAN+rVV10", "starting_structure": "a calculated one from the Alexandria database"}, "ground_state": {"method": "r²SCAN+rVV10", "program": "dft", "energy_above_hull_meV_per_atom": 76}, "notes_on_the_results": {"notes": ["By their coarse meshes of k-points, the list's energies can be several meV off.", "The magnetic order is undecided, since the lowest states are too close to rank with confidence. One of them has opposed spins and no net moment, and the values are for another.", "This is the lowest state found from seven collinear starts. The list's distances and energies, per Pu, are from rougher runs with fewer k-points, on the structure relaxed from parallel spins. With the full k-points, and relaxed only where that promised a gain, the best other state lies 0.1 meV per Pu higher. The list leaves out further states, from +1.9 up."]}}